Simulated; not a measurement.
{"formula": "KZn4P3", "space_group": "R-3m", "property": "point defect", "of": {"defect": "Zn vacancy", "site": ["Zn", "6c", 0, 0, 0.1964]}, "method": {"name": "HSE06 supercell at one k-point, with the atoms held where r²SCAN left them after a search in PBEsol, and corrected for its size", "program": "VASP 6.6.1, with our DFT code for the band gap and the permittivities, and pydefect 0.10.1 for the correction"}, "notes": ["At a charge of 0 or above, the vacancy's holes can bond the anions around it in many ways. So further starting structures brought those anions together, or moved one towards the empty site. The most promising new structures, if any, were also relaxed in r²SCAN, and count where it finds them clearly lower. A still lower one isn't ruled out.", "Only the nearest neighbours are listed, so longer bonds may be left out."], "caution": "The crystal's structure or ground state is in some doubt; see the notes after the results.", "structure": {"cell": {"a": 4.015, "c": 34.23}, "sites": [["K", "3a", 0, 0, 0], ["Zn", "6c", 0, 0, 0.1964], ["Zn", "6c", 0, 0, 0.4134], ["P", "3b", 0, 0, 0.5], ["P", "6c", 0, 0, 0.265]], "relaxed_in": "r²SCAN", "starting_structure": "a measured one from the Crystallography Open Database"}, "values": {"host_band_gap_eV": 1.2, "stable_charges": [0, -2], "transition_levels": [{"charges": "0/-2", "above_valence_band_eV": 0.35, "below_conduction_band_eV": 0.85}]}, "ground_state": {"method": "r²SCAN", "program": "our DFT code", "energy_above_hull_meV_per_atom": 0, "magnetic_order": "none"}, "notes_on_the_results": {"notes": ["Charges from +2 to −2 were calculated, in a supercell of 56 atoms whose images lie 10.6 Å apart. There, at one mean-value k-point, away from Γ, VASP relaxed 25 defect structures with PBEsol, and then, with r²SCAN, the best at each charge that the defect held. A relaxation stops, often at its first step in the second functional, once it is predicted to gain under 4 meV more in the first or 8 meV in the second, and that gain is counted. One that runs out of steps may have up to 50 meV left. The size correction (after Kumagai and Oba) uses a static permittivity of 18 to 29 by axis. Of two sites it is on the one that is lowest at a charge of −2, by 1.57 eV in PBEsol. Its other charges were started only there, and on another site its levels may differ.", "VASP then ran HSE06 on four of the defect's structures and on the perfect cell, with the atoms held. Those are the states that were stable in r²SCAN or might become so, and the hybrid hasn't tested any other charge. The valence-band top is the perfect cell's highest level, moved by r²SCAN's step from its k-point to the true top, and the gap of 1.2 eV is HSE06's by our DFT code.", "As the Fermi level rises through the gap, the defect's charge goes from 0 to −2. (0/−2) lies 0.35 eV above the valence-band top and 0.85 eV below the conduction-band bottom. It takes more than one electron at once (negative U), and there the charge −1 lies 0.31 eV higher by a hydrogen-like estimate. No positive state was found to be stable in the gap (though the crossing (+2/0) lies only 0.25 eV inside the valence band).", "Counting from the valence-band top, the study from r²SCAN's energies, in the same gap, has (0/−2) at 0.30 eV.", "At a charge of −2, its 4 nearest P (at first 2.35 to 2.53 Å away) move about 0.05 Å outwards. At a charge of 0, one P atom nearby moves 1.0 Å towards the site, and then has 1 P at 2.26 Å and 5 Zn at 2.43 to 2.68 Å, while one other P atom moves 0.9 Å towards the site.", "The remaining notes are on the crystal's structure and ground state.", "Learned potentials relaxed some other structures of this formula and put them higher, and DFT didn't calculate them, so one may still be lower.", "At its size, the gap in r²SCAN is typically 20 to 40% too narrow, by our tests, and can be under half the real one."], "on_the_method": {"known_error": "This sort of defect wasn't checked systematically, but donors' levels deeper than 0.1 eV were 0.3 eV from measured ones on average, and anion vacancies' 0.5 eV."}}, "run_times": {"this_property": ["Our DFT code, r²SCAN single point (8 atoms, 100 k-points): 7 s on 4 vCPUs (Intel Xeon).", "Our DFT code, HSE06 single point with band energies (8 atoms, 98 k-points, bands at 1 k-point): 18 s on 16 vCPUs (AMD EPYC).", "Our DFT code, r²SCAN single point with band energies (8 atoms, 98 k-points, bands at 4 k-points): 7 s on 4 vCPUs (Intel Xeon).", "Our DFT code, r²SCAN DFPT Γ-point phonons, permittivity and Born charges with their ground state (8 atoms, 169 k-points, 512-point k-mesh for the density and further k-points of its own for the field's response): 2.1 min on 16 vCPUs (Intel Xeon).", "pydefect, finite-size charge corrections, 24 runs: 1 to 4 s each on 4 vCPUs, summing to 63 s.", "Its runs, timed or not, include those on the perfect crystal, and the semilocal search for the defect's structures."]}}